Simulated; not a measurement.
{"formula": "SmCo3B2", "space_group": "P6/mmm", "property": "optical response and colour of a metal", "method": {"name": "r²SCAN", "program": "our DFT code", "known_error": "In our tests on 21 metals, its reflectance near 633 nm missed the measured one by 4 percentage points in the median, but by 19 to 28 in copper, TiN and AuAl₂, and in an earlier test by 38 in VN."}, "notes": ["The spectrum is that of independent particles, without local fields or spin–orbit coupling. The free electrons' damping isn't calculated, but taken as 0.1 eV. The transitions between bands are smeared by 0.1 eV, and their lifetimes, which would smooth peaks and dips, are left out.", "A reflectance is a flat surface's at normal incidence, and the colour is that of its mirror reflection in daylight. They and ε are means over polarisations. The film is free-standing and has that mean ε, and the sunlight is AM1.5G. The sphere is far smaller than the wavelength, and a value for a range is a mean over photon energy.", "These are the figures of the magnetic order that is given, and can change much with that order. The plasma energy and colour can be far off if the moments are false. Its magnetic order, with its orbitals, has less symmetry than the structure, and so adds to any difference between polarisations. Domains, or warmth, would average that part out. The 4f electrons of Sm are held in the core, so every transition from or to them is missing.", "The lowest plasmon is taken as the first energy at which ε₁ rises through zero with an ε₂ under 2, or under 5 if that zero is sharp. The strongest peak of energy loss can lie far higher. Over 8 eV ε₁ often grazes zero, so the plasmon can be many eV wide, and another zero could have counted. Its energy hasn't been tested against measurement.", "The remaining notes are on the crystal's structure and ground state.", "Sm is calculated as trivalent, with its 4f electrons held in the core, so their moment and levels are left out. Its PAW file is pslibrary's, regenerated with an added f projector that was set by agreement with VASP.", "r²SCAN puts the magnetic metals Cr, Fe and Co too low in energy beside many of their compounds, so one that has been made can seem unstable, most of all where that element is among its competing phases.", "r²SCAN can give a metal moments that are too large, or that the real one lacks, and can choose the wrong order."], "structure": {"cell": {"a": 5.088, "c": 2.943}, "sites": [["Sm", "1a", 0, 0, 0], ["Co", "3g", 0.5, 0, 0.5], ["B", "2c", "1/3", "2/3", 0]], "relaxed_in": "r²SCAN", "starting_structure": "a measured one from the Crystallography Open Database"}, "values": {"unscreened_plasma_energy_of_free_electrons_eV": 3.09, "least_unscreened_plasma_energy_over_polarisations_eV": 2.16, "polarisation_of_plasmon_and_onset": "along c", "lowest_plasmon_eV": 13.59, "interband_onset_eV": null, "reflectance_percent": {"450 nm": 47, "550 nm": 55, "633 nm": 55, "650 nm": 55}, "permittivity_at_633_nm": {"ε1": 0.77, "ε2": 22}, "interband_ε2": {"0.5 eV": 46, "0.75 eV": 36, "1 eV": 34, "1.25 eV": 33, "1.5 eV": 28, "2 eV": 22, "3 eV": 13, "5 eV": 11}, "colour_CIELAB": {"L*": 78, "a*": -2, "b*": 6, "C*": 7}, "sunlight_absorbed_by_an_opaque_piece_percent": 44, "daylight_through_a_10_nm_film_percent": 23, "width_of_hyperbolic_range_eV": 0.0, "absorption_of_a_small_sphere_in_water_um2_per_um3": {"400 to 700 nm": 16, "700 to 1350 nm": 4.6}, "mean_interband_ε2_from_800_to_2500_nm": 35}, "ground_state": {"method": "r²SCAN", "program": "our DFT code", "energy_above_hull_meV_per_atom": 55, "magnetic_order_without_4f_moments": "antiferromagnetic"}, "notes_on_the_results": {"notes": ["The free electrons' plasma energy is 3.09 eV (2.2 across c and 4.3 along c). The plasmon is given for light polarised along c, where the crystal conducts best. That polarisation's ε₁ first rises through zero at 1.19 eV, but with an ε₂ of 22 that is too damped to count as a plasmon. The lowest zero that is sharp, or has little loss, is the plasmon at 13.59 eV.", "For light polarised along c, the ε₂ of the transitions between bands is already over 1 at 0.3 eV, the lowest energy that is looked at, so no onset is given. A clear window, in which it stays under 1 just above the plasmon, is looked for only where the plasmon lies under 5 eV.", "At 633 nm, by axis, ε is −0.81 + 22i across c and 3.9 + 22i along c. Depending on the polarisation, it reflects 56% across c and 53% along c, a contrast of 4 points by the unrounded values.", "The absorption of a small sphere of it in water has no strong, clear peak between 0.5 and 5 eV, but rises to 42 μm² per μm³ by 5 eV. The sphere's plasmon needs ε₁ near −3.5 and a small ε₂.", "From 5.58 eV to 7.85 eV, ε₁ is negative for one polarisation and positive for another, and that is the widest of several such stretches. But to count as hyperbolic it has to be larger in size than ε₂ in both, and no such range is 0.05 eV wide. Within that stretch it comes nearest at 6.52 eV, where ε is 1.9 + 6.3i across c and −3.3 + 9.0i along c."]}, "run_times": {"this_property": ["Our DFT code, r²SCAN single point with independent-particle optics (12 atoms, 850 k-points, 84 empty bands, spin-polarised): 39 min on 16 vCPUs (AMD EPYC)."]}}